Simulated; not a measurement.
{"formula": "MnRhPtGa", "space_group": "I-4m2", "property": "optical response and colour of a metal", "method": {"name": "r²SCAN", "program": "dft", "known_error": "In our tests on 21 metals, its reflectance near 633 nm missed the measured one by 4 percentage points in the median, but by 19 to 28 in copper, TiN and AuAl₂, and in an earlier test by 38 in VN."}, "notes": ["The spectrum is that of independent particles, without local fields or spin–orbit coupling. The free electrons' damping isn't calculated, but taken as 0.1 eV. The transitions between bands are smeared by 0.1 eV, and their lifetimes, which would smooth peaks and dips, are left out.", "A reflectance is a flat surface's at normal incidence, and the colour is that of its mirror reflection in daylight. They and ε are means over polarisations. The film is free-standing and has that mean ε, and the sunlight is AM1.5G. The sphere is far smaller than the wavelength, and a value for a range is a mean over photon energy.", "These are the figures of the magnetic order that is given, and can change much with that order. The plasma energy and colour can be far off if the moments are false.", "The lowest plasmon is taken as the first energy at which ε₁ rises through zero with an ε₂ under 2, or under 5 if that zero is sharp. The strongest peak of energy loss can lie far higher. Over 8 eV ε₁ often grazes zero, so the plasmon can be many eV wide, and another zero could have counted. Its energy hasn't been tested against measurement.", "The remaining notes are on the crystal's structure and ground state.", "r²SCAN can give a metal moments that are too large, or that the real one lacks, and can choose the wrong order."], "caution": "The crystal's structure or ground state is in some doubt; see the notes after the results.", "values": {"unscreened_plasma_energy_of_free_electrons_eV": 3.39, "least_unscreened_plasma_energy_over_polarisations_eV": 2.88, "polarisation_of_plasmon_and_onset": "along c", "lowest_plasmon_eV": 16.66, "interband_onset_eV": null, "reflectance_percent": {"450 nm": 59, "550 nm": 58, "633 nm": 56, "650 nm": 56}, "permittivity_at_633_nm": {"ε1": 4.7, "ε2": 28}, "interband_ε2": {"0.5 eV": 7.5, "0.75 eV": 16, "1 eV": 45, "1.25 eV": 46, "1.5 eV": 37, "2 eV": 28, "3 eV": 15, "5 eV": 7.8}, "colour_CIELAB": {"L*": 81, "a*": -1, "b*": -1, "C*": 2}, "sunlight_absorbed_by_an_opaque_piece_percent": 42, "daylight_through_a_10_nm_film_percent": 16, "width_of_hyperbolic_range_eV": 0.0, "absorption_of_a_small_sphere_in_water_um2_per_um3": {"400 to 700 nm": 11, "700 to 1350 nm": 3.4}, "mean_interband_ε2_from_800_to_2500_nm": 33}, "structure": {"cell": {"a": 4.074, "c": 6.816}, "sites": [["Mn", "2a", 0, 0, 0], ["Rh", "2c", 0, 0.5, 0.25], ["Pt", "2d", 0, 0.5, 0.75], ["Ga", "2b", 0, 0, 0.5]], "relaxed_in": "r²SCAN", "starting_structure": "a calculated one from the Open Quantum Materials Database"}, "ground_state": {"method": "r²SCAN", "program": "dft", "energy_above_hull_meV_per_atom": 32, "magnetic_order": "antiferromagnetic"}, "notes_on_the_results": {"notes": ["The free electrons' plasma energy is 3.39 eV (2.9 across c and 4.2 along c). The plasmon is given for light polarised along c, where the crystal conducts best. That polarisation's ε₁ first rises through zero at 0.58 eV, but with an ε₂ of 13 that is too damped to count as a plasmon. The lowest zero that is sharp, or has little loss, is the plasmon at 16.66 eV.", "Up to 8 eV, the mean ε₂ of the transitions between bands has a local peak of 45 at 1.2 eV. For light polarised along c, the ε₂ of the transitions between bands is already over 1 at 0.3 eV, the lowest energy that is looked at, so no onset is given. A clear window, in which it stays under 1 just above the plasmon, is looked for only where the plasmon lies under 5 eV.", "At 633 nm, by axis, ε is 7.2 + 23i across c and −0.18 + 39i along c. Depending on the polarisation, it reflects 52% across c and 64% along c, a contrast of 12 points.", "The absorption of a small sphere of it in water has no strong, clear peak between 0.5 and 5 eV, but rises to 61 μm² per μm³ by 5 eV. The sphere's plasmon needs ε₁ near −3.5 and a small ε₂.", "From 1.95 eV to 2.68 eV, ε₁ is negative for one polarisation and positive for another, and that is the widest of several such stretches. But to count as hyperbolic it has to be larger in size than ε₂ in both, and no such range is 0.05 eV wide. Within that stretch it comes nearest at 2.20 eV, where ε is 6.4 + 23i across c and −11 + 36i along c.", "The remaining notes are on the crystal's structure and ground state.", "The crystal's relaxation began in space group F-43m with 4 atoms in the primitive cell, and didn't keep that symmetry.", "Against the structure on which the magnetic orders were first compared, the lowest one's relaxation strains the crystal by up to 11.1%."]}, "run_times": {"this_property": ["r²SCAN single point with independent-particle optics (8 atoms, 720 k-points, 180-point k-mesh for the optics, 131 bands, k·p interpolation between the k-points, spin-polarised): 3.3 min on 4 vCPUs (AMD EPYC)."]}}